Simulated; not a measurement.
{"material": "amorphous Si₇₉Al₁₃P₈ oxide", "family": "silicate glasses and oxynitrides", "design": {"base": "Si", "second": "Al", "second_percent": 13, "third": "P", "third_percent": 8, "fourth": null, "fourth_percent": 0, "nitrogen": 0}, "nominal_atomic_percent": {"Al": 4.37, "O": 66.39, "P": 2.69, "Si": 26.55}, "method": "One cell of this glass, which learned potentials quenched from the melt and DFT then relaxed. One cell's values scatter about the glass's. Springs kept the hot anions from pairing. So fast a quench leaves more disorder than a real glass has, and the composition may really crystallise or unmix. VASP then calculated the cells in r²SCAN+rVV10 at one k-point, without spin. A cell counts as relaxed if no force is over 0.15 eV/Å. A learned potential proposes how the ions follow a strain or a field, and directions in which it slides are pinned. That can leave one cell's modulus a fifth too high. The moduli are Voigt's averages, an upper bound. Neighbours are counted within 1.32 times the cation's usual distance to its three nearest anions, and their means are over the cations. The mean bond length averages each kind of bond's median. The formation energy is from the elements' crystals and molecules, whose runs had their own cutoff and k-meshes, with no correction. The electrons' responses are plain r²SCAN's. The spectrum is of independent electrons on a finer mesh, with the empty bands raised by HSE06's shift. Tauc's line is fitted where α is 30,000 to 200,000 per cm, and no gap is given where it ends well below the cells' lowest transitions. The index is at 633 nm, from ε∞ in a finite field, with that spectrum's dispersion.", "check_against_measurements": {"summary": "Against measurements on dense films and bulk glasses of oxides and oxynitrides, this method's mean error, and its root-mean-square error in a change, were: density 1% low and 5% (45 cases); Young's modulus 18% low and 21% (29 cases); index 1% high and 3% (34 cases); dielectric constant κ 3% low and 37% (76 cases); Tauc gap 13% low and 23% (31 cases, and 1 with no value). Over amorphous materials of all sorts, they were 1% high and 2% for 50 bond lengths, and 1% high and 13% for 53 coordination numbers. No formation energy or thermal conductivity was compared.", "properties": {"density": {"bar": "met", "least_change_taken_as_resolved": "12%"}, "Young's modulus": {"bar": "missed, with an error in a change of 21% (23% among films), against a bar of 11% and 64% for predicting no change", "least_change_taken_as_resolved": "26%"}, "refractive index": {"bar": "missed, with an error in a change of 4.1% among films, against a bar of 3.5% and 19% for predicting no change", "least_change_taken_as_resolved": "7%"}, "dielectric constant κ": {"bar": "missed, with an error in a change of 37% (45% among films), against a bar of 15% and 90% for predicting no change", "least_change_taken_as_resolved": "57%"}, "Tauc gap": {"bar": "missed, with an error in a change of 23%, against a bar of 9% and 39% for predicting no change", "least_change_taken_as_resolved": "26%"}, "mean bond length": {"bar": "missed, with an error in a change of 2.7% among films, against a bar of 2% and 22% for predicting no change", "least_change_taken_as_resolved": "4%"}, "mean coordination number": {"bar": "missed, with an error in a change of 13% (15% among films), against a bar of 10% and 69% for predicting no change", "least_change_taken_as_resolved": "17%"}}}, "atoms_in_the_cell": {"Al": 5, "O": 69, "P": 3, "Si": 27}, "density_g_per_cm3": 2.292, "youngs_modulus_gpa": 71.742, "mean_coordination": 4.0, "mean_bond_length_angstrom": 1.627, "formation_energy_ev_per_atom": -2.939, "static_dielectric_constant": 4.062, "refractive_index": 1.479, "tauc_gap_ev": 7.4, "bulk_modulus_gpa": 40.807, "shear_modulus_gpa": 29.719, "electronic_dielectric_constant": 2.165, "hse06_gap_between_levels_at_gamma_ev": 6.563, "failures": [], "structure_from_the_learned_potential": {"cubic_cell_side_angstrom": 11.487, "positions_angstrom": {"Al": [[0.41, 0.133, 5.081], [0.53, 7.713, 7.227], [2.997, 6.721, 3.259], [6.835, 2.712, 7.279], [5.183, 9.026, 9.515]], "O": [[7.13, 2.019, 3.159], [2.961, 5.867, 4.854], [9.723, 2.123, 2.297], [3.02, 3.107, 6.926], [8.354, 7.071, 0.276], [0.714, 3.003, 1.966], [10.018, 9.516, 9.858], [0.77, 9.916, 4.875], [7.0, 7.811, 3.64], [10.898, 3.023, 4.421], [7.997, 3.514, 10.299], [7.733, 11.317, 4.364], [8.916, 9.151, 5.007], [2.9, 3.308, 0.334], [4.089, 10.067, 5.473], [1.546, 0.94, 6.116], [5.597, 3.674, 11.234], [8.243, 11.387, 9.868], [6.614, 8.266, 10.056], [2.049, 0.902, 1.129], [8.04, 6.919, 5.899], [8.686, 4.161, 3.568], [6.121, 8.132, 1.156], [0.615, 2.236, 10.944], [10.496, 6.859, 10.385], [9.678, 4.906, 5.952], [3.554, 5.615, 7.308], [10.247, 4.57, 9.454], [2.124, 7.494, 6.59], [4.222, 1.663, 10.334], [7.631, 3.452, 1.196], [6.493, 9.068, 5.929], [10.658, 6.114, 1.372], [9.755, 10.405, 2.957], [6.573, 1.547, 8.58], [2.936, 9.965, 0.913], [1.095, 9.243, 10.609], [0.314, 6.303, 8.4], [8.38, 3.404, 7.759], [4.751, 9.224, 7.888], [11.429, 7.881, 3.241], [6.824, 1.5, 11.237], [2.492, 8.378, 3.541], [6.83, 1.924, 5.765], [4.511, 7.46, 5.943], [5.548, 3.865, 7.446], [10.401, 8.627, 0.958], [9.302, 6.418, 8.153], [4.638, 6.862, 2.805], [1.245, 2.089, 8.459], [0.441, 0.871, 3.456], [0.151, 11.462, 9.476], [5.48, 11.032, 9.732], [8.02, 9.671, 0.241], [0.747, 10.1, 2.175], [3.727, 4.068, 9.365], [3.783, 8.55, 10.401], [10.17, 0.049, 5.385], [2.873, 10.937, 9.969], [2.98, 11.115, 3.279], [10.175, 11.1, 0.454], [0.432, 9.202, 8.058], [10.721, 7.341, 6.162], [5.129, 9.541, 3.098], [10.998, 5.473, 3.824], [1.677, 6.044, 2.349], [10.121, 2.066, 9.294], [5.239, 0.522, 4.114], [3.57, 0.803, 7.905]], "P": [[10.484, 6.053, 9.085], [3.25, 6.585, 6.15], [7.002, 3.032, 11.359]], "Si": [[1.577, 2.402, 0.737], [7.241, 8.25, 0.042], [4.047, 3.217, 10.679], [6.725, 1.08, 4.434], [2.196, 11.001, 1.896], [4.377, 10.651, 3.986], [0.174, 1.573, 9.538], [7.594, 8.247, 5.079], [0.087, 9.846, 9.454], [10.589, 10.071, 1.663], [6.811, 0.601, 9.795], [0.149, 6.355, 2.666], [9.177, 3.348, 9.099], [4.003, 0.387, 9.383], [1.041, 8.979, 3.654], [4.017, 4.094, 7.734], [10.038, 4.39, 4.473], [9.458, 6.435, 6.462], [11.215, 2.221, 3.033], [2.667, 9.581, 10.852], [9.128, 10.434, 10.841], [9.194, 10.656, 4.49], [5.679, 8.06, 2.706], [4.943, 9.012, 6.341], [8.335, 2.9, 2.62], [9.949, 7.181, 0.421], [2.302, 1.687, 7.276]]}}, "structure_relaxed_by_dft": {"cubic_cell_side_angstrom": 11.483, "positions_angstrom": {"Al": [[0.407, 0.13, 5.075], [0.53, 7.714, 7.22], [2.997, 6.716, 3.254], [6.832, 2.709, 7.282], [5.184, 9.025, 9.519]], "O": [[7.124, 2.036, 3.174], [2.967, 5.867, 4.847], [9.713, 2.12, 2.3], [3.012, 3.107, 6.916], [8.349, 7.068, 0.288], [0.712, 3.003, 1.97], [10.016, 9.508, 9.849], [0.759, 9.906, 4.872], [7.001, 7.811, 3.639], [10.893, 3.015, 4.425], [7.995, 3.515, 10.298], [7.732, 11.31, 4.333], [8.91, 9.149, 5.011], [2.904, 3.311, 0.343], [4.069, 10.063, 5.475], [1.549, 0.937, 6.098], [5.602, 3.674, 11.214], [8.242, 11.385, 9.869], [6.618, 8.266, 10.051], [2.042, 0.898, 1.121], [8.026, 6.922, 5.907], [8.694, 4.174, 3.561], [6.121, 8.149, 1.158], [0.623, 2.241, 10.937], [10.482, 6.85, 10.377], [9.682, 4.91, 5.956], [3.558, 5.615, 7.292], [10.245, 4.572, 9.434], [2.115, 7.478, 6.577], [4.21, 1.661, 10.336], [7.624, 3.451, 1.193], [6.479, 9.074, 5.92], [10.654, 6.099, 1.37], [9.759, 10.382, 2.954], [6.568, 1.561, 8.593], [2.935, 9.955, 0.911], [1.09, 9.234, 10.61], [0.314, 6.312, 8.396], [8.372, 3.415, 7.752], [4.748, 9.237, 7.895], [11.424, 7.871, 3.232], [6.823, 1.502, 11.242], [2.488, 8.369, 3.547], [6.837, 1.894, 5.782], [4.499, 7.466, 5.947], [5.545, 3.861, 7.427], [10.413, 8.619, 0.944], [9.3, 6.431, 8.155], [4.639, 6.86, 2.809], [1.237, 2.081, 8.446], [0.431, 0.859, 3.446], [0.155, 11.458, 9.494], [5.477, 11.028, 9.737], [8.031, 9.664, 0.248], [0.752, 10.088, 2.179], [3.722, 4.063, 9.352], [3.781, 8.532, 10.392], [10.165, 0.049, 5.375], [2.873, 10.923, 9.964], [2.976, 11.108, 3.275], [10.181, 11.099, 0.453], [0.444, 9.204, 8.051], [10.712, 7.349, 6.161], [5.123, 9.536, 3.106], [11.013, 5.467, 3.831], [1.684, 6.04, 2.337], [10.113, 2.065, 9.3], [5.238, 0.515, 4.126], [3.568, 0.806, 7.902]], "P": [[10.482, 6.053, 9.079], [3.248, 6.583, 6.143], [7.002, 3.032, 11.354]], "Si": [[1.578, 2.407, 0.737], [7.243, 8.25, 0.043], [4.046, 3.222, 10.675], [6.726, 1.077, 4.435], [2.195, 10.995, 1.889], [4.368, 10.647, 3.989], [0.17, 1.575, 9.536], [7.587, 8.248, 5.081], [0.089, 9.843, 9.45], [10.59, 10.061, 1.655], [6.809, 0.601, 9.798], [0.153, 6.342, 2.66], [9.171, 3.347, 9.094], [4.0, 0.386, 9.382], [1.035, 8.972, 3.649], [4.014, 4.092, 7.724], [10.043, 4.391, 4.478], [9.449, 6.438, 6.463], [11.207, 2.217, 3.033], [2.665, 9.565, 10.845], [9.132, 10.433, 10.835], [9.19, 10.648, 4.479], [5.68, 8.06, 2.706], [4.932, 9.018, 6.346], [8.327, 2.91, 2.62], [9.948, 7.172, 0.421], [2.299, 1.685, 7.267]]}}, "run_times": ["melt and quench on the learned potential PET-MAD-S 1.6 (with VASP's single points, to correct its pressure), 6 runs (98 to 104 atoms): 7,483 to 10,405 s each on 4 vCPUs (AMD EPYC).", "r²SCAN+rVV10 relaxation in VASP, 6 runs (98 to 104 atoms): 229 to 712 s each on 16 vCPUs (AMD EPYC, Intel Xeon).", "r²SCAN response to a field in VASP, 4 runs (98 to 104 atoms): 1,008 to 1,973 s each on 16 vCPUs (AMD EPYC).", "r²SCAN response to a field in VASP (again, by damped steps, as the Born charges had missed their sum rule), 3 runs (98 to 104 atoms): 1,876 to 5,935 s each on 16 vCPUs (AMD EPYC).", "r²SCAN+rVV10 force constants in VASP, 4 runs (98 to 104 atoms): 427 to 773 s each on 16 vCPUs (AMD EPYC, Intel Xeon).", "r²SCAN+rVV10 elastic constants in VASP, 6 runs (98 to 104 atoms): 957 to 1,142 s each on 16 vCPUs (AMD EPYC, Intel Xeon).", "HSE06 levels in VASP, 4 runs (98 to 104 atoms): 97 to 270 s each on 16 vCPUs (AMD EPYC, Intel Xeon).", "r²SCAN optical spectrum in VASP, 4 runs (98 to 104 atoms): 408 to 690 s each on 16 vCPUs (AMD EPYC, Intel Xeon)."]}